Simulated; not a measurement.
{"formula": "YIrGe2", "space_group": "Immm", "property": "Mössbauer parameters", "of": {"nucleus": "193Ir"}, "method": {"name": "r²SCAN", "program": "dft", "known_error": "These runs use's own PAW data, which differ from the ground state's."}, "notes": ["Spin–orbit coupling is left out, which can move the gradients at and beside Ir. In our tests it moved some heavy elements' by next to nothing, and Bi's in Bi₂Se₃ by over half."], "structure": {"cell": {"a": 4.267, "b": 8.836, "c": 16.075}, "sites": [["Y", "4g", 0, 0.2396, 0], ["Y", "4i", 0, 0, 0.2058], ["Ir", "8l", 0, 0.2485, 0.3546], ["Ge", "4i", 0, 0, 0.4224], ["Ge", "4j", 0.5, 0, 0.0767], ["Ge", "8l", 0, 0.346, 0.201]], "relaxed_in": "r²SCAN", "starting_structure": "a calculated one from the Materials Project"}, "values": {"sites": {"Ir": {"isomer_shift_mm_per_s": 0.17, "quadrupole_splitting_mm_per_s": -2.59, "Vzz_1e21_V_per_m2": -15.4, "asymmetry": 0.75, "Vzz_axis": "towards a neighbouring Ge"}}}, "ground_state": {"method": "r²SCAN", "program": "dft", "energy_above_hull_meV_per_atom": 0, "magnetic_order": "none"}, "notes_on_the_results": {"notes": ["The parameters are for atoms at rest. Velocities are for the γ ray of 73 keV. The splitting has the sign of eQVzz, for the ground level's tabulated quadrupole moment Q of +751 mb (Stone, IAEA, INDC(NDS)-0833, 2021).", "By Löwdin's projections in the DFT code, Ir's d orbitals hold 8.10 electrons, and dxy + dx²−y² − (dxz + dyz)/2 − dz² is −0.01, with z along the axis of Vzz. These counts move charge from anions to cations, so they compare only between sites with like neighbours, and to about 0.03 electron. A positive imbalance makes Vzz more positive, but uneven p orbitals, which aren't counted, often outweigh it.", "The isomer shift is against Ir metal, from the density at the nucleus by a straight line that is fitted to the measured shifts of 7 sites. So few sites make the known error itself unsure, and five of them are complex ions, which we calculated in salts of our own choice."]}, "run_times": {"this_property": ["r²SCAN single point with electric field gradients (16 atoms, 640 k-points): 80 s on 4 vCPUs (Intel Xeon).", "r²SCAN single point with electric field gradients on a coarser k-mesh as a check (16 atoms, 288 k-points): 61 s on 4 vCPUs (Intel Xeon).", "r²SCAN single point (16 atoms, 288 k-points): 18 s on 16 vCPUs (AMD EPYC).", "Together these used 14 vCPU-minutes."]}}